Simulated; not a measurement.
{"formula": "Cr", "space_group": "Im-3m", "property": "dilute substitutional solute", "of": {"solute": "Pd"}, "method": {"name": "r²SCAN supercell, relaxed in a fixed cell and corrected for its strain", "program": "dft", "known_error": "In pure non-magnetic metals, plain r²SCAN missed 22 measured heats of solution by 0.13 eV on average and up to 0.5, 32 changes of volume by 0.6 Å³ and up to 3.8, with transition metals' the worst, and 18 bindings with a vacancy by 0.07 eV and up to 0.2, and all three heats at saturation were 0.3 to 0.7 eV too high; no magnet was checked in this functional."}, "notes": ["Those differ slightly, which adds to the error of any difference between the runs, and can by itself fail a check.", "One atom of Pd took the place of one of Cr in an antiferromagnetic supercell of 64 atoms that repeats every 10.3 Å, and the atoms were relaxed in the fixed cell.", "No site between the atoms was calculated. Each relaxation kept its starting symmetry, so a lower form with less would have been missed. Zero-point motion and the entropy of vibrations are left out.", "The remaining notes are on the crystal's structure and ground state.", "r²SCAN can give a metal moments that are too large, or that the real one lacks, and can choose the wrong order.", "r²SCAN's large moments on Cr made several metals' volumes over 5% too large in our tests."], "caution": "The crystal's structure or ground state is in some doubt; see the notes after the results.", "values": {"replaces": "Cr", "heat_of_solution_from_its_element_eV": 0.44, "heat_of_solution_at_saturation_eV": 0.74, "change_of_volume_Å3_per_solute_atom": 7.6, "solute_moment_μB": 0.5}, "structure": {"cell": {"a": 2.961}, "sites": [["Cr", "2a", 0, 0, 0]], "relaxed_in": "r²SCAN", "starting_structure": "a measured one from the Crystallography Open Database"}, "ground_state": {"method": "r²SCAN", "program": "dft", "energy_above_hull_meV_per_atom": 0, "magnetic_order": "antiferromagnetic"}, "notes_on_the_results": {"notes": ["Its heat of solution is 0.44 eV, counted from fcc Pd (space group Fm-3m, ferromagnetic in r²SCAN, unlike the real metal; the moments lower it by about 10 meV per atom). At saturation the heat is 0.74 eV, with a chemical potential, counted from the element at 0 K, of −0.30 eV for Pd, in equilibrium with solid CrPd (structure by analogy). The higher that is, the less dissolves.", "Relaxing moves the nearest atoms: 14 Cr by 0.03 Å outwards on average. By the cell's stress and the host's bulk modulus, each atom of Pd would swell the crystal by 7.6 Å³, or 59% of a mean atom's volume. For the fixed cell's strain, 0.02 eV has been taken off its energy there. The Pd has a moment of 0.48 μB. A real solute's may fluctuate or be screened, which this calculation can't show, and its size and heat depend on it.", "The remaining notes are on the crystal's structure and ground state.", "Its volume ends 8% larger than in the measured structure from which it began, which is beyond the usual error.", "Learned potentials relaxed some other structures of this formula and put them higher, and DFT didn't calculate them, so one may still be lower."]}, "run_times": {"this_property": ["Choice of a supercell: 4 s on 16 vCPUs (AMD EPYC).", "r²SCAN single point, 3 runs (2 atoms, 6,912 k-points, spin-polarised): 6 to 7 s each on 4 vCPUs (AMD EPYC), summing to 19 s.", "r²SCAN single point, 2 runs (64 atoms, spin-polarised): 30 s (3×3×3 k-mesh) and 98 s (6×6×6 k-mesh) on 16 vCPUs (AMD EPYC).", "r²SCAN relaxation in a fixed cell, 2 runs (64 atoms, 3×3×3 k-mesh, spin-polarised): 31 s (3 steps) and 49 s (5 steps) on 16 vCPUs (AMD EPYC).", "r²SCAN single point (64 atoms, 3×3×3 k-mesh, spin-polarised): 1.9 min on 16 vCPUs (Intel Xeon).", "Together these used 89 vCPU-minutes.", "Its runs, timed or not, include those on the perfect crystal, but not any shared ones behind its elements' energies and its competing phases."]}}